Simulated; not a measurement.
{"formula": "KY(TeO3)2", "space_group": "Pnma", "property": "each d shell's own U and V, and the gap and moments with them", "method": {"name": "linear response for U and V in r²SCAN, starting from the crystal as relaxed in r²SCAN", "program": "dft", "settings": {"element": "Y"}, "run_in": "r²SCAN+U+V", "as_run": ["The DFT code calculated U and V by linear response in r²SCAN, without spin and with no atom moved, and repeated that until they were self-consistent."], "by_quantity": ["band gap: r²SCAN with its own U and V"], "in_general": "U, the repulsion within a d shell, and V, that with the ligands' p shells, come from their occupations' response to shifted levels, self-consistently in r²SCAN, on the ground state's structure and magnetic order. A U belongs to its functional and orbitals, here the 2+ ions'. Gaps missed measured ones by 0.4 eV on average in chlorides, bromides and chalcogenides, and 1 in oxides. MnF₂'s is over 3 eV too narrow. The DFT code calculates the states, their responses and each U and V. Our own scripts take means, gaps and orbitals' shares from its outputs, and the middle of any V that it gives only as a range.", "caveats": ["U and V are calculated, but the orbitals on which they act were chosen here partly for giving gaps nearer to some measured ones, perhaps including this crystal's."]}, "notes": ["The DFT code calculated U and V by linear response in r²SCAN, without spin and with no atom moved, and repeated that until they were self-consistent."], "structure": {"cell": {"a": 13.617, "b": 6.013, "c": 8.601}, "sites": [["K", "4c", 0.1277, 0.25, 0.002], ["Y", "4c", 0.4086, 0.25, 0.7882], ["Te", "4c", 0.1975, 0.25, 0.5055], ["Te", "4c", 0.4205, 0.25, 0.2205], ["O", "4c", 0.3318, 0.25, 0.5534], ["O", "4c", 0.4791, 0.25, 0.0242], ["O", "8d", 0.0099, 0.5135, 0.8065], ["O", "8d", 0.2012, 0.0106, 0.368]], "relaxed_in": "r²SCAN", "starting_structure": "a measured one from the Crystallography Open Database"}, "values": {"mean_U_by_linear_response_in_r²SCAN_in_eV": 3.19, "mean_V_to_the_ligands_by_linear_response_in_r²SCAN_in_eV": 1.11, "band_gap_by_r²SCAN+U+V_in_eV": 3.45, "band_gap_by_r²SCAN+U_with_its_own_U_and_no_V_in_eV": 3.46, "largest_moment_of_an_atom_by_r²SCAN+U+V_in_μB": 0}, "notes_on_the_results": {"notes": ["U: Y 3.19 eV. V: Y–O 0.99 to 1.19 eV at 2.25 Å and 1.08 to 1.11 eV at 2.27 Å.", "Raising the d levels of one Y atom drives electrons out of its shell at 0.146 per eV with the potential held, and at 0.107 once the other electrons have responded. U is roughly the difference of those two rates' reciprocals.", "Occupations of the natural d orbitals, out of 1: Y, 1.13 electrons, 0.17 × 2, 0.07 × 3 of each spin.", "Band gap: U and V give 3.45 eV, the same U alone gives 3.46 eV, and plain r²SCAN gives 3.45 eV.", "Within 0.3 eV of the k-mesh's band edges, the valence band is 72% O p, 11% Te p and 16% other orbitals, and the conduction band 55% Te p, 27% O p, 3% Y d and 16% other orbitals. Here d is counted on the 2+ ions' orbitals, and the other orbitals are all the rest, such as s bands and the other cations' empty shells."]}, "run_times": {"this_calculation": ["r²SCAN+U+V self-consistent Hubbard parameters by DFPT with ground states and bands (40 atoms, 4 k-points, 4-point q-mesh): 16 min on 32 vCPUs (Intel Xeon)."]}}